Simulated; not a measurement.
{"formula": "Zr4BiAsP2", "space_group": "P-6m2", "property": "plasma frequency and Fermi velocity", "method": {"name": "r²SCAN", "program": "The DFT code and BoltzTraP2 26.3.1", "known_error": "In our tests on 28 metals, its plasma frequencies missed the measured ones by 13% in the median and were mostly too high, most of all in the magnets Fe and FeSn, at 1.7 and 2.6 times the measured."}, "notes": ["BoltzTraP2 interpolated the bands from 684 irreducible k-points. The sums over the Fermi surface are at 300 K, without spin–orbit coupling. The plasma frequency is Drude's, unscreened. All electrons are taken to have one mean free path λ, which isn't calculated. Correlations that make electrons heavier are left out."], "values": {"plasma_frequency_eV": 2.38, "rms_fermi_velocity_1e5_m_per_s": 4.31, "resistivity_times_mean_free_path_1e-16_ohm_m2": 40.8, "lowest_plasma_frequency_eV": 1.78, "highest_plasma_frequency_eV": 2.63, "resistivity_times_mean_free_path_along_best_axis_1e-16_ohm_m2": 34.0, "resistivity_times_mean_free_path_along_worst_axis_1e-16_ohm_m2": 67.7}, "structure": {"cell": {"a": 3.805, "c": 13.21}, "sites": [["Zr", "2g", 0, 0, 0.3678], ["Zr", "2h", "1/3", "2/3", 0.1576], ["Bi", "1a", 0, 0, 0], ["As", "1d", "1/3", "2/3", 0.5], ["P", "2i", "2/3", "1/3", 0.2609]], "relaxed_in": "r²SCAN", "starting_structure": "a calculated one from the Open Quantum Materials Database"}, "ground_state": {"method": "r²SCAN", "program": "dft", "energy_above_hull_meV_per_atom": 5, "magnetic_order": "none"}, "notes_on_the_results": {"notes": ["The plasma frequency is 2.63 eV in the ab plane and 1.78 along c, with a root mean square of 2.38. On their own k-mesh, these sums have 0.24 states per eV and atom at the Fermi level.", "The resistivity times λ is 34.0 × 10⁻¹⁶ Ω m² in the ab plane and 67.7 along c, with a harmonic mean of 40.8."]}, "run_times": {"this_property": ["r²SCAN single point with band energies, 2 runs (8 atoms, 300 k-points): 16 s (bands at 57 k-points) and 24 s (bands at 99 k-points) on 4 vCPUs (AMD EPYC).", "r²SCAN single point with band energies, 5 runs (8 atoms, 300 k-points): from 15 s (bands at 244 k-points) to 28 s (bands at 684 k-points) on 16 vCPUs (AMD EPYC), summing to 1.8 min.", "BoltzTraP2, band interpolation and Boltzmann transport, 4 runs (8 atoms, 7 bands): from 3 s (57 irreducible k-points) to 7 s (684 irreducible k-points) on 4 vCPUs (AMD EPYC), summing to 17 s.", "Together these used 33 vCPU-minutes."]}}